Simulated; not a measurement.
{"formula": "La2Hf2O5Se2", "space_group": "I4/mmm", "property": "band gap under pressure", "method": {"name": "r²SCAN, from cells of slightly less and more volume with the shape and atoms relaxed, at 0 K", "program": "dft", "known_error": "In our tests of r²SCAN on nine mostly stiff crystals without moments, the gap's dE/d ln V was on average 1.0 eV from the measured one and its dE/dP 7 meV per GPa, though a soft crystal's error per GPa can be many times that."}, "notes": ["The slopes leave out spin–orbit coupling, which can change them.", "The remaining notes are on the crystal's structure and ground state.", "The gap in r²SCAN is typically 20 to 30% too narrow, by our tests.", "With spin–orbit coupling a gap in r²SCAN is usually too narrow, so it needn't be nearer the real one than the gap without."], "caution": "Some of these results are doubtful; see the notes after them.", "values": {"gap_slope_with_pressure_meV_per_GPa": null, "gap_slope_with_log_volume_eV": null, "least_direct_gap_slope_with_log_volume_eV": null, "hydrostatic_bulk_modulus_GPa": 109}, "structure": {"cell": {"a": 4.061, "c": 24.788}, "sites": [["La", "4e", 0, 0, 0.3361], ["Hf", "4e", 0, 0, 0.0779], ["O", "2a", 0, 0, 0], ["O", "8g", 0, 0.5, 0.0983], ["Se", "4e", 0, 0, 0.2037]], "relaxed_in": "r²SCAN", "starting_structure": "a calculated one from the Open Quantum Materials Database"}, "ground_state": {"method": "r²SCAN", "program": "dft", "energy_above_hull_meV_per_atom": 15, "band_gap_eV": 2.27, "band_gap_with_spin_orbit_eV": 2.13, "magnetic_order": "none"}, "notes_on_the_results": {"notes": ["With 2% less and more volume (steps of 0.02 in ln V), and the shape and atoms relaxed, the pressure changes by +2.38 and −2.00 GPa, which is a bulk modulus of 109 GPa. Each 1% of volume changes a by 0.23% and c by 0.54%.", "The r²SCAN gap changes by −60 meV when squeezed and by +70 meV when stretched. Those make no single slope. The squeezed side alone gives a dE/d ln V of 2.99 eV and the stretched side 3.50, and neither counts as a result.", "The least direct gap changes by −60 meV when squeezed and by +70 meV when stretched. Those make no single slope. The squeezed side alone gives a dE/d ln V of 2.99 eV and the stretched side 3.50, and neither counts as a result."]}, "run_times": {"this_property": ["r²SCAN relaxation in a fixed cell, 7 runs (11 atoms, 243 k-points): from 9 s (1 step) to 21 s (6 steps) on 16 vCPUs (AMD EPYC), summing to 92 s.", "r²SCAN single point with band energies, 3 runs (11 atoms, 49 k-points, bands at 27 k-points): 12 to 13 s each on 4 vCPUs (AMD EPYC), summing to 37 s.", "Together these used 27 vCPU-minutes."]}}